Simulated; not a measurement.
{"material": "amorphous SiO₂/largely crystalline HfO₂ with an oxide layer of 75% Ca and 25% Li", "family": "dipole layers between amorphous silica and largely crystalline hafnia", "design": {"dopant": "Ca", "codopant": "Li", "share": 25}, "added_cations_1e14_per_cm2": {"Ca": 5.44, "Li": 1.81}, "method": "Learned potentials made this structure. NEP89 quenched the two films, and PET-MAD relaxed them, and then, with every mass set to 25 u, melted the middle of the stack at 5000 K, held it at 3200 K for 4.5 ps, cooled it to 1400 K in 9 ps and then to 100 K, and relaxed it. r²SCAN at 500 eV (PAW, Γ point, dipole correction) then relaxed it for up to 12 steps, towards 0.12 eV/Å. Atoms tagged 0 stayed where the potentials put them, and those tagged 2 moved as one body. The undoped stacks' and crystalline oxides' values were calculated beforehand in the DFT code, with the same PAW files. A threshold shift is the vacuum step of a blank, which is the same stack with a layer of HfO₂, less this stack's.", "check_against_measurements": "This method missed its check: for six elements, differences between mean shifts were 0.32 V off, where 0.25 was allowed and predicting no change gives 0.44. That supports a large change's direction, and not its size. The other quantities are unchecked. No measured shift was compared for Ca. No measured shift was compared for Li.", "limits": "There is no silicon channel, gate metal or fixed charge, and the layer was put at the interface by hand. The potentials have no explicit long-range electrostatics. PET-MAD's energies favour large dipoles more than r²SCAN's do, so it probably exaggerates differences between layers. The slab's free faces can set its gap. The melt's height is fixed by an assumed volume for each oxide, which the added thickness mostly repeats.", "note": "This is one small glass. Its step scatters from glass to glass by 0.6 to 1.2 V, depending on the layer, so only the mean of many is a prediction. A state's shares are as the DFT code divides it among the atoms, and another division would give other shares.", "zero_of_the_shifts": "The blank only adds HfO₂ to HfO₂, which should shift nothing, yet its vacuum step lies 0.26 ± 0.05 V from that of the stack with no layer, for an unknown cause. So the zero of these shifts is unsure by about that much, and those from the blank were mostly more negative than the measured ones.", "threshold_shift_of_all_cells_V": {"mean": -0.834, "standard_error": 0.082, "cells": 124, "mean_from_the_stack_with_no_layer": -0.563}, "r2SCAN": {"vacuum_step_hafnia_less_silica_eV": -0.55, "slab_gap_eV": 4.285, "highest_filled_state_shares": {"O": 0.94, "Si": 0.03, "Hf": 0.01, "Ca": 0.01, "Li": 0.01}, "lowest_empty_state_shares": {"O": 0.41, "Si": 0.0, "Hf": 0.59, "Ca": 0.0, "Li": 0.0}, "threshold_shift_V": -1.308, "largest_force_left_eV_per_angstrom": 0.174, "dopants": {"Ca": {"effective_coordination_number": 5.25, "oxygen_bond_angstrom": 2.363, "share_of_its_oxygens_on_Si": 0.54, "share_of_its_oxygens_on_Hf": 0.71}, "Li": {"effective_coordination_number": 3.1, "oxygen_bond_angstrom": 2.075, "share_of_its_oxygens_on_Si": 0.86, "share_of_its_oxygens_on_Hf": 0.29}}, "Si_O_Si_bridges": 42, "oxygens_on_one_Si": 13, "O_O_bonds": 0}, "structure_from_the_learned_potentials": {"cell_angstrom": [10.5, 10.5, 28.0], "elements": "O O Si O Si O O O O O Si Si O O O O O O O Si O O Si O O O O O Si O O O O Si O Si O Si O O Si O O O Si O O O Si O Si Si Si Si Si O O O O O O O O O Si Si Si Si O Si O Si Hf O O O Hf Hf O O O O O O Hf Hf O O O O O O O O O O O O O O O Hf Hf O O Hf Hf O O Hf Hf O O O Hf O O Hf Hf Hf O Hf O O O O O Hf O O Hf Hf O Hf O O O O Hf Hf O O Hf Hf O Ca Ca Ca O O Li Ca O Li O O Ca Ca O", "tags": "000100110111100000111011001101010000010101100100101111111100111110000000112212212121222121111221222222112111122221221122112121122211211112121112111111111111111", "positions_angstrom": [[3.497, 2.172, 6.307], [4.709, 10.22, 8.634], [0.591, 2.062, 8.669], [7.477, 2.556, 9.554], [2.102, 1.363, 6.317], [1.678, 7.81, 5.21], [0.782, 2.441, 10.212], [5.341, 3.763, 10.563], [9.574, 1.588, 8.326], [8.876, 0.397, 10.512], [6.736, 3.986, 9.81], [0.813, 7.518, 11.203], [7.237, 6.797, 12.668], [1.025, 2.388, 5.652], [9.637, 4.157, 6.4], [4.038, 8.484, 5.862], [7.383, 0.137, 8.276], [5.687, 0.768, 6.467], [5.805, 6.694, 10.451], [4.006, 4.398, 11.28], [10.452, 6.308, 10.418], [10.448, 8.305, 8.942], [4.575, 1.006, 9.635], [7.69, 4.945, 10.748], [1.365, 6.654, 7.59], [8.922, 6.267, 8.021], [8.194, 7.52, 10.216], [4.115, 8.352, 10.969], [2.509, 8.99, 5.968], [0.682, 0.838, 15.236], [2.26, 10.498, 5.442], [3.024, 0.971, 10.082], [4.19, 7.248, 8.238], [8.236, 1.189, 9.144], [9.948, 6.637, 5.675], [6.011, 10.142, 7.609], [7.526, 5.428, 5.98], [4.297, 7.102, 9.926], [5.747, 3.474, 6.382], [2.86, 1.397, 12.588], [4.978, 2.168, 6.922], [1.538, 6.841, 12.457], [1.988, 7.84, 10.034], [4.911, 2.234, 8.565], [9.001, 5.64, 6.529], [1.077, 7.866, 18.899], [5.216, 6.1, 6.342], [1.629, 1.094, 7.866], [10.055, 10.42, 11.592], [0.963, 3.523, 8.029], [7.276, 6.49, 11.072], [9.446, 7.068, 9.318], [7.438, 7.319, 14.302], [2.071, 1.805, 11.16], [2.004, 7.459, 13.935], [3.514, 5.7, 10.309], [4.311, 4.811, 12.76], [1.054, 0.406, 11.356], [6.573, 4.87, 8.435], [2.074, 9.091, 7.52], [5.963, 7.382, 14.957], [5.301, 0.669, 11.03], [10.339, 3.035, 14.127], [8.115, 8.778, 14.24], [9.914, 1.545, 14.433], [6.244, 4.941, 6.828], [4.938, 7.596, 6.87], [1.471, 7.997, 8.515], [6.199, 8.6, 7.142], [1.042, 6.544, 5.991], [1.518, 5.007, 5.707], [0.704, 3.779, 6.427], [9.805, 8.952, 18.681], [8.339, 6.245, 15.121], [6.3, 6.563, 20.975], [9.8, 4.04, 20.786], [6.245, 4.152, 18.679], [8.049, 5.448, 21.268], [8.045, 9.327, 22.721], [6.323, 0.174, 17.147], [6.3, 4.039, 20.784], [8.177, 5.216, 19.099], [2.799, 6.563, 20.977], [8.129, 10.467, 19.115], [4.549, 5.449, 21.267], [1.048, 0.2, 21.253], [8.052, 6.888, 22.788], [7.721, 2.743, 18.367], [9.798, 1.32, 20.967], [9.883, 2.327, 17.23], [9.858, 7.651, 17.076], [9.807, 10.261, 17.166], [4.47, 5.173, 19.16], [4.547, 9.328, 22.725], [4.549, 6.888, 22.79], [1.02, 5.199, 19.064], [6.296, 9.291, 20.772], [4.547, 4.074, 22.736], [9.799, 6.566, 20.966], [4.547, 1.632, 22.782], [9.799, 9.294, 20.77], [6.3, 8.038, 22.358], [3.752, 10.058, 12.072], [2.776, 10.326, 17.141], [2.799, 9.289, 20.771], [8.241, 6.294, 17.208], [9.882, 3.81, 18.643], [2.63, 2.367, 16.965], [6.455, 5.323, 17.1], [1.048, 5.448, 21.266], [9.799, 8.036, 22.352], [1.05, 4.074, 22.738], [1.048, 1.632, 22.784], [2.561, 5.061, 16.969], [2.799, 8.037, 22.358], [2.798, 1.315, 20.966], [2.649, 7.769, 16.956], [4.365, 1.158, 17.217], [9.799, 2.782, 22.365], [6.298, 2.781, 22.364], [4.434, 1.085, 15.287], [1.032, 1.159, 17.474], [8.047, 4.074, 22.74], [9.879, 5.056, 17.021], [2.797, 4.039, 20.782], [4.506, 10.493, 19.121], [0.834, 7.147, 15.006], [4.547, 0.199, 21.252], [1.044, 6.887, 22.788], [6.298, 1.316, 20.969], [8.21, 1.115, 17.307], [2.799, 3.888, 18.539], [8.048, 1.632, 22.786], [2.874, 8.932, 18.607], [1.014, 10.402, 19.104], [8.448, 1.259, 15.204], [5.095, 9.562, 13.316], [1.047, 9.327, 22.724], [1.122, 6.522, 17.267], [8.049, 0.202, 21.252], [10.321, 8.758, 11.643], [4.782, 8.089, 18.213], [6.266, 9.278, 18.685], [2.799, 2.781, 22.362], [2.719, 3.412, 11.078], [4.456, 6.339, 16.56], [7.028, 0.144, 13.668], [3.978, 9.181, 15.26], [3.39, 6.928, 14.516], [2.341, 9.05, 13.554], [1.412, 4.451, 10.017], [4.871, 6.939, 12.941], [7.801, 7.962, 18.388], [9.738, 4.69, 14.923], [4.758, 2.848, 18.231], [9.549, 0.493, 13.072], [2.562, 2.323, 14.596], [10.153, 9.07, 15.155], [1.121, 2.667, 18.937]]}, "structure_after_r2SCAN": {"cell_angstrom": [10.5, 10.5, 28.0], "elements": "O O Si O Si O O O O O Si Si O O O O O O O Si O O Si O O O O O Si O O O O Si O Si O Si O O Si O O O Si O O O Si O Si Si Si Si Si O O O O O O O O O Si Si Si Si O Si O Si Hf O O O Hf Hf O O O O O O Hf Hf O O O O O O O O O O O O O O O Hf Hf O O Hf Hf O O Hf Hf O O O Hf O O Hf Hf Hf O Hf O O O O O Hf O O Hf Hf O Hf O O O O Hf Hf O O Hf Hf O Ca Ca Ca O O Li Ca O Li O O Ca Ca O", "tags": "000100110111100000111011001101010000010101100100101111111100111110000000112212212121222121111221222222112111122221221122112121122211211112121112111111111111111", "positions_angstrom": [[3.497, 2.172, 6.307], [4.709, 10.22, 8.634], [0.591, 2.062, 8.669], [7.492, 2.57, 9.565], [2.102, 1.363, 6.317], [1.678, 7.81, 5.21], [0.707, 2.432, 10.23], [5.37, 3.79, 10.588], [9.574, 1.588, 8.326], [8.882, 0.363, 10.465], [6.759, 4.006, 9.815], [0.811, 7.491, 11.167], [7.233, 6.946, 12.551], [1.025, 2.388, 5.652], [9.637, 4.157, 6.4], [4.038, 8.484, 5.862], [7.383, 0.137, 8.276], [5.687, 0.768, 6.467], [5.826, 6.702, 10.359], [3.973, 4.339, 11.239], [10.438, 6.286, 10.38], [10.448, 8.305, 8.942], [4.584, 1.015, 9.618], [7.707, 4.997, 10.731], [1.365, 6.654, 7.59], [8.922, 6.267, 8.021], [8.199, 7.587, 10.139], [4.135, 8.349, 10.96], [2.509, 8.99, 5.968], [0.843, 1.187, 14.966], [2.26, 10.498, 5.442], [3.031, 1.015, 9.993], [4.19, 7.248, 8.238], [8.236, 1.189, 9.144], [9.948, 6.637, 5.675], [6.011, 10.142, 7.609], [7.526, 5.428, 5.98], [4.301, 7.114, 9.916], [5.747, 3.474, 6.382], [2.743, 1.405, 12.519], [4.978, 2.168, 6.922], [1.552, 6.746, 12.369], [2.0, 7.812, 10.019], [4.911, 2.234, 8.565], [9.001, 5.64, 6.529], [1.232, 8.119, 18.626], [5.216, 6.1, 6.342], [1.629, 1.094, 7.866], [10.107, 10.393, 11.483], [0.963, 3.523, 8.029], [7.29, 6.562, 10.986], [9.452, 7.075, 9.293], [7.445, 7.6, 14.123], [2.038, 1.766, 11.069], [2.031, 7.439, 13.798], [3.558, 5.725, 10.396], [4.186, 4.578, 12.792], [1.108, 0.267, 11.072], [6.573, 4.87, 8.435], [2.074, 9.091, 7.52], [5.969, 7.555, 14.776], [5.28, 0.717, 11.02], [10.336, 3.298, 13.679], [8.055, 9.08, 14.062], [10.065, 1.804, 14.127], [6.244, 4.941, 6.828], [4.938, 7.596, 6.87], [1.471, 7.997, 8.515], [6.199, 8.6, 7.142], [1.042, 6.544, 5.991], [1.518, 5.007, 5.707], [0.704, 3.779, 6.427], [9.973, 9.212, 18.348], [8.443, 6.57, 14.869], [6.488, 6.82, 20.629], [9.988, 4.298, 20.439], [6.45, 4.357, 18.36], [8.238, 5.705, 20.921], [8.234, 9.584, 22.375], [6.532, 0.398, 16.739], [6.488, 4.296, 20.437], [8.349, 5.461, 18.782], [2.987, 6.82, 20.63], [8.306, 10.716, 18.772], [4.737, 5.706, 20.921], [1.236, 0.458, 20.907], [8.241, 7.145, 22.441], [7.924, 2.976, 18.071], [9.987, 1.577, 20.621], [10.069, 2.56, 16.925], [10.002, 7.88, 16.823], [9.985, 10.486, 16.806], [4.663, 5.433, 18.79], [4.735, 9.585, 22.379], [4.738, 7.145, 22.444], [1.183, 5.434, 18.756], [6.485, 9.548, 20.425], [4.736, 4.331, 22.39], [9.988, 6.823, 20.619], [4.735, 1.89, 22.436], [9.988, 9.551, 20.423], [6.488, 8.295, 22.011], [3.693, 10.073, 12.012], [3.026, 10.576, 16.727], [2.987, 9.546, 20.425], [8.396, 6.533, 16.931], [10.059, 4.038, 18.318], [2.87, 2.62, 16.586], [6.646, 5.5, 16.768], [1.236, 5.706, 20.92], [9.988, 8.293, 22.006], [1.238, 4.332, 22.392], [1.237, 1.889, 22.438], [2.708, 5.277, 16.677], [2.987, 8.294, 22.012], [2.986, 1.572, 20.619], [2.763, 7.994, 16.686], [4.591, 1.433, 16.846], [9.987, 3.039, 22.019], [6.487, 3.038, 22.017], [4.888, 1.613, 14.932], [1.248, 1.425, 17.049], [8.236, 4.331, 22.393], [10.027, 5.28, 16.713], [2.986, 4.296, 20.436], [4.704, 10.785, 18.77], [0.855, 7.179, 14.851], [4.736, 0.456, 20.905], [1.232, 7.144, 22.441], [6.487, 1.573, 20.623], [8.424, 1.361, 16.982], [2.991, 4.098, 18.215], [8.237, 1.889, 22.439], [2.985, 9.233, 18.286], [1.247, 10.65, 18.71], [8.601, 1.543, 14.92], [5.01, 9.716, 13.284], [1.236, 9.584, 22.378], [1.244, 6.73, 17.015], [8.237, 0.459, 20.906], [10.324, 8.717, 11.65], [4.925, 8.4, 17.846], [6.433, 9.552, 18.336], [2.987, 3.038, 22.015], [2.694, 3.391, 10.951], [4.626, 6.512, 16.492], [6.737, 0.521, 13.896], [4.008, 9.138, 15.135], [3.423, 6.912, 14.351], [2.297, 9.031, 13.41], [1.174, 4.404, 10.191], [4.901, 6.787, 12.851], [7.926, 8.211, 18.069], [9.897, 4.962, 14.601], [4.946, 3.07, 17.929], [9.805, 0.578, 12.935], [3.079, 2.895, 14.204], [10.211, 9.271, 14.789], [1.329, 2.908, 18.562]]}, "run_times": ["melt and quench of 2 cells with the learned potential PET-MAD, 64 runs (159 atoms): 1,928 to 5,851 s each on 4 vCPUs (AMD EPYC, Intel Xeon).", "r²SCAN relaxation, 124 runs (159 atoms): 124 to 1,254 s each on 16 vCPUs (AMD EPYC, Intel Xeon).", "HSE06 single point, 4 runs (159 atoms): 362 to 1,818 s each on 16 vCPUs (AMD EPYC, Intel Xeon)."]}